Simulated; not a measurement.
{"formula": "MnO2", "space_group": "P4_2/mnm", "property": "orbital make-up of the electronic states", "method": {"name": "r²SCAN+U (U = 1.7 eV on Mn), with Löwdin's projections of the states", "program": "our DFT code", "known_error": "In our tests on eleven compounds of Cr to Ni, VASP's U, which acts on other orbitals than our DFT code's, gave the d states 1 to 9 points more of the valence edge, in one made the lowest empty state another band's, and moved the d states' centre up by up to 0.4 eV and the anion's p down by up to 0.6 in the five where those were compared, while another choice of orbitals often changes a share by 10 to 60% of itself."}, "notes": ["Our DFT code projects the states on free atoms' orbitals, made orthogonal by Löwdin's method, and our own script averages over energy, so counts and shares are approximate.", "A shell's centre is the mean energy of the middle 80% of its filled states, over all its element's atoms, and its marks are the means around their 10% and 90% points. Its count includes its share of the bonds, so a formally empty shell has one too.", "What a shell has below the lowest energy that is counted, as in the 2s bands of N, O and F, is left out, so its count can be short.", "Energies are from the valence-band top, and states are counted down to −12 eV. A shell may have gaps between its marks, so its centre is a mean and needn't be a level. Weight in a distant band can pull a mark far out, and the centre too.", "The U lowers the filled states of the shell that it acts on and raises the empty ones, so these figures depend on its size.", "The shares of the highest filled and the lowest empty state are means over any states that are degenerate with them. Those within 0.3 eV can differ, since a flatter band nearby can outweigh that state.", "The rest of the states lies in shells that aren't named, such as most elements' outer s, or in no orbital, as between the atoms. Most metals' empty p shells aren't projected on, so their neighbours' counts and shares take in part of that weight.", "The remaining notes are on the crystal's structure and ground state.", "In our tests on oxides, the gap in r²SCAN with a U missed measured ones by 0.5 eV on average, and was about as often too wide as too narrow.", "r²SCAN+U can choose the wrong magnetic order, or give one to a crystal that really has none."], "structure": {"cell": {"a": 4.387, "c": 2.879}, "sites": [["Mn", "2a", 0, 0, 0], ["O", "4f", 0.3052, 0.3052, 0]], "relaxed_in": "r²SCAN+U (U = 1.7 eV on Mn)", "starting_structure": "a calculated one from the Materials Project"}, "values": {"filled_shells": {"Mn 3d": {"electrons_per_atom": 4.7, "centre_eV": -4.42, "lower_mark_eV": -6.5, "upper_mark_eV": -1.9}, "O 2p": {"electrons_per_atom": 4.9, "centre_eV": -3.42, "lower_mark_eV": -6.3, "upper_mark_eV": -0.8}}, "shares_within_0.3_eV_of_the_valence_band_top_percent": {"O 2p": 87, "Mn 3d": 12, "the rest": 1}, "shares_within_0.3_eV_of_the_conduction_band_bottom_percent": {"Mn 3d": 81, "O 2p": 12, "the rest": 8}, "shares_of_the_highest_filled_state_percent": {"O 2p": 99, "Mn 3d": 1}, "shares_of_the_lowest_empty_state_percent": {"Mn 3d": 86, "O 2p": 5, "the rest": 10}}, "ground_state": {"method": "r²SCAN+U", "program": "our DFT code", "energy_above_hull_meV_per_atom": 0, "magnetic_order": "antiferromagnetic"}, "notes_on_the_results": {"notes": ["The remaining notes are on the crystal's structure and ground state.", "The crystal's relaxation began in space group Pnnm with 6 atoms in the primitive cell, and ended within 0.03 Å of the higher symmetry of space group P4_2/mnm."]}, "run_times": {"this_property": ["Our DFT code, r²SCAN+U single point with density of states (6 atoms, 490 k-points, 3,211-point k-mesh for the density of states, spin-polarised): 25 s on 16 vCPUs (AMD EPYC)."]}}